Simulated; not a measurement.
{"formula": "Ba4CaZn5", "space_group": "P4/mmm", "property": "orbital make-up of the electronic states", "method": {"name": "r²SCAN, with Löwdin's projections of the states", "program": "our DFT code", "known_error": "In our tests on 61 crystals, our DFT code and VASP agreed within 0.05 eV on a centre and 1 point on a share nine times in ten, but another choice of orbitals often changes a share by 10 to 60% of itself, and typically moves a centre by 0.1 eV, or by 0.3 for an early metal's d and 0.7 for a metal's p."}, "notes": ["Our DFT code projects the states on free atoms' orbitals, made orthogonal by Löwdin's method, and our own script averages over energy, so counts and shares are approximate.", "A shell's centre is the mean energy of the middle 80% of its filled states, over all its element's atoms, and its marks are the means around their 10% and 90% points. Its count includes its share of the bonds, so a formally empty shell has one too.", "In our tests against measurement (in arXiv:1505.05245 and arXiv:2007.11150), r²SCAN put the d states of Zn and Cd 1.6 to 3.2 eV too high.", "Energies are from the Fermi level, and states are counted down to −17 eV. A shell may have gaps between its marks, so its centre is a mean and needn't be a level. Weight in a distant band can pull a mark far out, and the centre too.", "Densities of states are of both spins, and are converged to about 5%, except beside narrow peaks and in dips. Those at the Fermi level are averaged over about 0.1 eV, so beside a steep edge they take in its tail.", "The rest of the states lies in shells that aren't named, such as most elements' outer s, or in no orbital, as between the atoms. Most metals' empty p shells aren't projected on, so their neighbours' counts and shares take in part of that weight.", "The empty d shells of Ba and Ca are projected on for the shares, and not for the counts.", "The d shells of Ba and Ca are wide enough to take in part of the neighbours' states, so their weight at the Fermi level can be too high.", "These states are calculated without spin–orbit coupling, which would split Ba 5p."], "structure": {"cell": {"a": 4.013, "c": 19.788}, "sites": [["Ba", "2g", 0, 0, 0.1871], ["Ba", "2g", 0, 0, 0.3958], ["Ca", "1a", 0, 0, 0], ["Zn", "1d", 0.5, 0.5, 0.5], ["Zn", "2h", 0.5, 0.5, 0.0717], ["Zn", "2h", 0.5, 0.5, 0.2916]], "relaxed_in": "r²SCAN", "starting_structure": "a calculated one from the Alexandria database"}, "values": {"filled_shells": {"Ba 5p": {"electrons_per_atom": 6.0, "centre_eV": -14.09, "lower_mark_eV": -14.4, "upper_mark_eV": -13.8}, "Zn 3d": {"electrons_per_atom": 10.0, "centre_eV": -7.21, "lower_mark_eV": -7.3, "upper_mark_eV": -7.1}}, "states_at_the_fermi_level_per_eV_per_atom": 0.73, "mean_states_per_eV_per_atom_in_ranges_from_the_fermi_level": {"−1.5 to 0 eV": 0.63, "−0.3 to 0 eV": 0.92, "0 to 0.3 eV": 0.68, "0 to 1.5 eV": 0.72}, "shares_at_the_fermi_level_percent": {"Ba 5d": 52, "Ca 3d": 9, "the rest": 39}, "states_at_the_fermi_level_per_eV_per_atom_of_its_element": {"Ba 5d": 0.94, "Ca 3d": 0.68, "Zn 3d": 0.006}}, "ground_state": {"method": "r²SCAN", "program": "our DFT code", "energy_above_hull_meV_per_atom": 52, "magnetic_order": "none"}, "notes_on_the_results": {"notes": ["Within 1.5 eV of the Fermi level the density of states, per eV and atom and averaged over about 0.1 eV, is highest (1.07) at −0.30 eV. It stays above half of that from −0.93 to +1.28 eV. Within 1.5 eV of the Fermi level it is lowest (0.15) at the lower end of that range."]}, "run_times": {"this_property": ["Our DFT code, r²SCAN single point with density of states, 2 runs (10 atoms, 243 k-points, 1,024-point k-mesh for the density of states): 23 to 30 s each on 16 vCPUs (AMD EPYC).", "Of these, the runs added for the analysis of the shells (methods run: r²SCAN) used 6.1 vCPU-minutes.", "Of these, the runs added for the analysis of the Fermi level (methods run: r²SCAN) used 8.0 vCPU-minutes.", "A calculation may also rest on runs that weren't added for it."]}}